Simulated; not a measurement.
{"formula": "PtI3", "space_group": "C2/c", "property": "doping limits", "method": {"name": "r²SCAN+rVV10 supercells of the charged native defects, at one k-point, corrected for their size, and set against HSE06's band edges", "program": "VASP 6.6.1, with our DFT code for the band edges and the permittivity, and pydefect 0.10.1 for the correction", "known_error": "Where two crystals' limits differed by 0.75 eV or more, the one with the lower value had reached the higher measured carrier density in 26 of 26 p-type pairs, mostly against three oxides, and 36 of 47 n-type ones, and in wide gaps the limits can be too hopeful by 0.7 eV or more."}, "notes": ["A limit is the Fermi level at which the first of these native defects costs nothing, and says nothing of whether a dopant dissolves or is shallow. The growth may be as rich in I as the element is at 0 K, and isn't limited by the hot gas."], "caution": "The crystal's structure or ground state is in some doubt; see the notes after the results.", "values": {"host_band_gap_eV": 1.0, "p_type_limit_above_valence_band_eV": null, "n_type_limit_below_conduction_band_eV": -0.36, "growth_for_these_limits": "the best for each doping"}, "structure": {"cell": {"a": 6.737, "b": 12.034, "c": 13.333, "beta": 100.94}, "sites": [["Pt", "4c", 0.25, 0.25, 0], ["Pt", "4e", 0, 0.595, 0.25], ["I", "8f", 0.1075, 0.246, 0.6208], ["I", "8f", 0.1314, 0.4348, 0.1382], ["I", "8f", 0.1443, 0.0992, 0.1229]], "relaxed_in": "r²SCAN+rVV10", "starting_structure": "a calculated one from the Materials Project"}, "ground_state": {"method": "r²SCAN+rVV10", "program": "our DFT code", "energy_above_hull_meV_per_atom": 0, "magnetic_order": "none"}, "notes_on_the_results": {"notes": ["The limits are from vacancies of Pt and I; interstitial Pt and I; the antisites Pt on I and I on Pt. Net charges are in brackets, with any spin. The elements' usual charges are no guide here, so each is taken with its electrons paired at growing charges of both signs, up to one that is too great for it, and beyond 4 only as far as its ions' full charges lead. Unpaired electrons are tried where one of those states has a level for them. A listed state needn't be the defect's stable one anywhere in the gap, and at a high charge may include carriers that the host traps beside it. A defect that rebuilds its bonds in a way that wasn't calculated may cost less, which would make a limit too hopeful. The supercell has 48 atoms, and its images lie 11.8 Å apart. There, at one mean-value k-point, away from Γ, VASP relaxed 113 defect structures with PBEsol, and then, with r²SCAN+rVV10, each defect's best at each charge that it held. A relaxation stops, often at its first step in the second functional, once it is predicted to gain under 4 meV more in the first or 8 meV in the second, and that gain is counted. One that runs out of steps may have up to 50 meV left. The size correction (after Kumagai and Oba) uses a static permittivity of 10 to 24 by axis, from our DFT code's perturbation theory with r²SCAN. That functional gives this crystal a direct gap of only 0.47 eV, so the permittivity is a rough one, from a coarse k-mesh that avoids the points of high symmetry.", "Aligned by the mean electrostatic potential, HSE06's valence-band top lies 0.39 eV below r²SCAN+rVV10's, and its conduction-band bottom 0.16 eV above r²SCAN+rVV10's, whose gap is 0.44 eV with the supercell's settings. These values leave out spin–orbit coupling, which narrows the ground state's gap by 0.05 eV. The chemical potentials are bounded by the crystal's competing phases, calculated in our DFT code with r²SCAN+rVV10 at 0 K. Any lower form of its own formula is ignored.", "p-type limit: not settled, since the whole cell rearranged around the Pt vacancy (4+), which might pin first. The structures that did settle put it at −0.01 eV or more, counted from the valence-band top into the gap. Only with the Fermi level at that value would interstitial Pt (2+) cost nothing. This is with chemical potentials, counted from the elements at 0 K, of −0.42 eV for Pt and −0.10 eV for I, in equilibrium with solid PtI₄ from the Materials Project.", "In that growth, with the Fermi level at the valence-band top, the formation energies, in the order in which the donors would pin it, are 0.02 eV for interstitial Pt (2+), 0.23 eV for interstitial Pt (3+, spin 1/2), 0.85 eV for Pt on I (2+, spin 1/2), 1.69 eV for Pt on I (3+), 0.65 eV for the I vacancy (+), 0.66 eV for interstitial Pt (+, spin 1/2), 2.14 eV for interstitial I (3+), 1.54 eV for the Pt vacancy (2+), 1.08 eV for I on Pt (+), 1.46 eV for interstitial I (+), 1.63 eV for the Pt vacancy (+, spin 1/2) and 1.91 eV for Pt on I (+). Where a defect costs more at a greater charge, by these energies it never takes that charge with the Fermi level in the gap. Interstitial Pt (2+) has 6 I at 2.67 to 2.95 Å.", "n-type limit: −0.36 eV, counted from the conduction-band bottom into the gap, and so inside the band. Only with the Fermi level there would the Pt vacancy (4−) cost nothing. This is in the growth that favours n-type doping most, with chemical potentials, counted from the elements at 0 K, of −0.25 eV for Pt and −0.16 eV for I, in equilibrium with solid Pt₃I₈ from the Materials Project.", "In that growth, with the Fermi level at the conduction-band bottom, the formation energies, in the order in which the acceptors would pin it, are 1.45 eV for the Pt vacancy (4−), 0.78 eV for the Pt vacancy (2−), 0.60 eV for the I vacancy (−), 1.93 eV for the I vacancy (3−, spin 1), 2.89 eV for Pt on I (4−, spin 1/2), 2.72 eV for Pt on I (3−), 3.71 eV for interstitial I (3−), 1.33 eV for the Pt vacancy (−, spin 1/2), 3.27 eV for interstitial I (2−, spin 1/2), 2.15 eV for Pt on I (−), 2.25 eV for I on Pt (−) and 2.92 eV for interstitial I (−). Where a defect costs more at a greater charge, by these energies it never takes that charge with the Fermi level in the gap. Around the Pt vacancy (4−), its 6 nearest I (at first 2.66 to 2.76 Å away) move by up to 0.3 Å outwards.", "The I vacancy (3+), the I vacancy (2+), interstitial Pt (4+), Pt on I (5+), Pt on I (4+), I on Pt (3+) and I on Pt (2+) are left out, since each doesn't hold that charge here, and takes electrons from the valence band or from distant atoms. The I vacancy (2−), the I vacancy (4−), interstitial Pt (2−), interstitial Pt (−), I on Pt (3−) and I on Pt (2−) are left out, since each doesn't hold that charge here, and gives electrons to the conduction band or to distant atoms. Whether a defect holds a charge was tested only in PBEsol or r²SCAN, so a state that is left out might be held with the Fermi level between r²SCAN's band edge and HSE06's. The n-type limit lies beyond r²SCAN's own band edge, so such a state could pin the Fermi level sooner. A hole or an electron in a wide orbital that is made of a band's own states is taken to move with that band's edge from r²SCAN to HSE06. The formation energies above include that change, which is 0.79 eV for the Pt vacancy (2+), 0.79 eV for the Pt vacancy (+, spin 1/2), 0.39 eV for interstitial Pt (3+, spin 1/2), 0.79 eV for interstitial I (3+), 0.79 eV for Pt on I (3+), 0.39 eV for the Pt vacancy (−, spin 1/2), 0.33 eV for interstitial I (−), 0.33 eV for interstitial I (3−), 0.16 eV for interstitial I (2−, spin 1/2), 0.33 eV for Pt on I (−) and 0.33 eV for I on Pt (−).", "The remaining notes are on the crystal's structure and ground state.", "The ground state's band edges weren't searched for again with spin–orbit coupling, so its gap with that may be too wide.", "In r²SCAN+rVV10, a gap as narrow as this crystal's is often half the real one, or less."]}, "run_times": {"this_property": ["Our DFT code, r²SCAN single point (16 atoms, 24 k-points): 19 s on 4 vCPUs (AMD EPYC).", "Our DFT code, r²SCAN single point (16 atoms, 80 k-points): 18 s on 16 vCPUs (AMD EPYC).", "Our DFT code, r²SCAN single point with band energies, 2 runs (16 atoms, 50 k-points): 17 s (bands at 30 k-points) and 24 s (bands at 75 k-points) on 16 vCPUs (AMD EPYC).", "Our DFT code, r²SCAN single point with band energies (16 atoms, 45 k-points, bands at 4 k-points): 29 s on 4 vCPUs (Intel Xeon).", "Our DFT code, HSE06 single point with band energies (16 atoms, 30 k-points, bands at 10 k-points): 8.9 min on 32 vCPUs (Intel Xeon).", "Our DFT code, r²SCAN DFPT permittivity and Born charges with their ground state (16 atoms, 24 k-points): 7.6 min on 16 vCPUs (AMD EPYC).", "Our DFT code, r²SCAN DFPT Γ-point phonons with their ground state (16 atoms, 24 k-points): 2.6 min on 16 vCPUs (Intel Xeon).", "pydefect, finite-size charge corrections, 138 runs: 1 to 4 s each on 4 vCPUs, summing to 4.8 min.", "Its runs, timed or not, include those on the perfect crystal, and any on an element, but not those behind its hull of competing phases."]}}